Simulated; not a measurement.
{"material": "amorphous Zr₃₈Ta₂₂Hf₂₀Ti₂₀ oxide", "family": "amorphous high-κ oxides", "design": {"base": "Zr", "second": "Ta", "second_percent": 22, "third": "Hf", "third_percent": 20, "fourth": "Ti", "fourth_percent": 20, "nitrogen": 0}, "nominal_atomic_percent": {"Hf": 6.43, "O": 67.85, "Ta": 7.07, "Ti": 6.43, "Zr": 12.22}, "method": "One cell of this glass, which learned potentials quenched from the melt and DFT then relaxed. One cell's values scatter about the glass's. Springs kept the hot anions from pairing. So fast a quench leaves more disorder than a real glass has, and the composition may really crystallise or unmix. VASP then calculated the cells in r²SCAN+rVV10 at one k-point, without spin. A cell counts as relaxed if no force is over 0.15 eV/Å. A learned potential proposes how the ions follow a strain or a field, and directions in which it slides are pinned. That can leave one cell's modulus a fifth too high. The moduli are Voigt's averages, an upper bound. Neighbours are counted within 1.32 times the cation's usual distance to its three nearest anions, and their means are over the cations. The mean bond length averages each kind of bond's median. The formation energy is from the elements' crystals and molecules, whose runs had their own cutoff and k-meshes, with no correction. The electrons' responses are plain r²SCAN's. The spectrum is of independent electrons on a finer mesh, with the empty bands raised by HSE06's shift. Tauc's line is fitted where α is 30,000 to 200,000 per cm, and no gap is given where it ends well below the cells' lowest transitions. The index is at 633 nm, from ε∞ in a finite field, with that spectrum's dispersion.", "check_against_measurements": {"summary": "Against measurements on dense films and bulk glasses of oxides and oxynitrides, this method's mean error, and its root-mean-square error in a change, were: density 1% low and 5% (45 cases); Young's modulus 18% low and 21% (29 cases); index 1% high and 3% (34 cases); dielectric constant κ 3% low and 37% (76 cases); Tauc gap 13% low and 23% (31 cases, and 1 with no value). Over amorphous materials of all sorts, they were 1% high and 2% for 50 bond lengths, and 1% high and 13% for 53 coordination numbers. No formation energy or thermal conductivity was compared.", "properties": {"density": {"bar": "met", "least_change_taken_as_resolved": "12%"}, "Young's modulus": {"bar": "missed, with an error in a change of 21% (23% among films), against a bar of 11% and 64% for predicting no change", "least_change_taken_as_resolved": "26%"}, "refractive index": {"bar": "missed, with an error in a change of 4.1% among films, against a bar of 3.5% and 19% for predicting no change", "least_change_taken_as_resolved": "7%"}, "dielectric constant κ": {"bar": "missed, with an error in a change of 37% (45% among films), against a bar of 15% and 90% for predicting no change", "least_change_taken_as_resolved": "57%"}, "Tauc gap": {"bar": "missed, with an error in a change of 23%, against a bar of 9% and 39% for predicting no change", "least_change_taken_as_resolved": "26%"}, "mean bond length": {"bar": "missed, with an error in a change of 2.7% among films, against a bar of 2% and 22% for predicting no change", "least_change_taken_as_resolved": "4%"}, "mean coordination number": {"bar": "missed, with an error in a change of 13% (15% among films), against a bar of 10% and 69% for predicting no change", "least_change_taken_as_resolved": "17%"}}}, "known_limit": "In the comparison with measurements, five of nine films with much La or Zr had a calculated κ of 1.6 to 1.8 times the measured one, though two of LaLuO₃ had a third too little. So a rise in κ that comes from adding either may not be real.", "atoms_in_the_cell": {"Hf": 7, "O": 67, "Ta": 6, "Ti": 7, "Zr": 12}, "density_g_per_cm3": 6.635, "youngs_modulus_gpa": 126.239, "mean_coordination": 6.219, "mean_bond_length_angstrom": 2.073, "formation_energy_ev_per_atom": -3.46, "bulk_modulus_gpa": 113.409, "shear_modulus_gpa": 48.019, "failures": [], "structure_from_the_learned_potential": {"cubic_cell_side_angstrom": 10.663, "positions_angstrom": {"Hf": [[0.59, 1.867, 1.234], [6.052, 9.789, 10.394], [4.274, 4.151, 7.855], [4.592, 7.291, 8.946], [6.425, 2.391, 1.862], [1.329, 4.654, 6.253], [2.898, 9.38, 0.07]], "O": [[6.779, 0.963, 0.285], [10.055, 0.955, 10.539], [10.096, 9.193, 6.625], [4.438, 5.704, 3.671], [0.942, 0.114, 5.093], [6.106, 0.499, 8.62], [8.855, 6.952, 4.155], [7.884, 1.728, 3.234], [7.243, 8.94, 1.211], [5.432, 9.607, 4.804], [3.028, 7.503, 5.009], [5.856, 1.26, 5.863], [3.037, 2.151, 4.44], [3.038, 5.627, 6.935], [4.379, 8.033, 2.78], [8.521, 7.037, 6.967], [10.516, 1.078, 3.002], [9.947, 9.1, 1.643], [7.797, 3.795, 5.407], [4.511, 10.187, 1.113], [6.305, 3.35, 7.77], [1.402, 5.227, 10.276], [9.795, 7.48, 9.886], [5.836, 0.612, 2.933], [3.295, 0.635, 7.017], [4.489, 3.133, 1.514], [0.872, 9.279, 10.051], [0.601, 2.871, 5.306], [9.739, 4.661, 4.144], [8.967, 6.472, 1.488], [1.925, 3.42, 1.991], [8.816, 1.139, 5.562], [8.68, 9.651, 9.094], [8.598, 1.865, 8.449], [1.682, 0.22, 1.436], [2.848, 10.205, 3.646], [4.646, 4.102, 5.787], [1.369, 2.672, 9.962], [0.61, 8.137, 4.091], [6.275, 5.768, 0.453], [2.48, 3.155, 7.149], [2.706, 0.424, 9.77], [6.784, 6.846, 2.863], [6.632, 8.07, 9.193], [4.038, 5.31, 9.503], [10.053, 3.321, 2.131], [2.624, 7.594, 9.664], [4.427, 9.415, 9.118], [4.784, 7.839, 0.33], [0.664, 1.343, 7.758], [5.628, 3.075, 3.732], [1.998, 8.279, 1.644], [8.472, 9.378, 3.856], [7.477, 4.269, 2.401], [9.57, 3.764, 10.24], [6.906, 3.307, 10.627], [5.592, 5.869, 7.607], [0.793, 6.138, 2.095], [3.887, 2.765, 9.309], [4.721, 8.139, 6.997], [1.927, 4.949, 4.192], [7.985, 5.699, 9.054], [6.672, 5.968, 5.31], [10.47, 4.095, 7.606], [7.287, 9.908, 6.584], [0.404, 6.433, 6.276], [3.459, 5.645, 1.53]], "Ta": [[10.335, 2.773, 8.884], [8.375, 8.072, 2.399], [4.528, 9.889, 3.112], [1.918, 1.476, 5.764], [10.047, 7.708, 5.504], [5.194, 6.552, 1.701]], "Ti": [[8.371, 7.58, 8.759], [6.048, 2.982, 5.493], [6.895, 2.053, 9.26], [0.517, 4.595, 2.873], [9.939, 9.76, 10.505], [2.513, 1.603, 8.61], [7.806, 5.386, 3.917]], "Zr": [[8.138, 4.959, 0.433], [8.954, 0.026, 7.259], [7.222, 0.136, 4.515], [3.707, 3.74, 3.324], [9.439, 2.547, 4.159], [0.957, 7.037, 0.103], [2.498, 6.969, 3.243], [5.155, 10.126, 7.032], [4.551, 6.459, 5.688], [2.984, 4.099, 0.108], [0.859, 9.985, 3.1], [7.438, 5.214, 7.125]]}}, "structure_relaxed_by_dft": {"cubic_cell_side_angstrom": 10.657, "positions_angstrom": {"Hf": [[0.604, 1.917, 1.252], [6.054, 9.745, 10.381], [4.279, 4.148, 7.848], [4.588, 7.268, 8.942], [6.425, 2.392, 1.863], [1.331, 4.677, 6.277], [2.874, 9.367, 0.049]], "O": [[6.686, 0.97, 0.262], [10.071, 1.048, 10.478], [10.017, 9.232, 6.661], [4.465, 5.716, 3.667], [0.937, 0.105, 5.077], [6.257, 0.419, 8.554], [8.848, 6.981, 4.163], [7.886, 1.717, 3.228], [7.168, 8.961, 1.285], [5.382, 9.617, 4.786], [3.041, 7.526, 5.002], [5.88, 1.251, 5.864], [3.035, 2.17, 4.46], [3.044, 5.645, 6.95], [4.354, 8.041, 2.76], [8.539, 6.989, 6.959], [10.503, 1.094, 2.989], [9.913, 9.107, 1.603], [7.799, 3.755, 5.423], [4.475, 10.18, 1.089], [6.282, 3.329, 7.767], [1.443, 5.209, 10.29], [9.826, 7.304, 9.795], [5.829, 0.622, 2.913], [3.309, 0.643, 6.999], [4.512, 3.15, 1.519], [0.835, 9.226, 10.013], [0.603, 2.886, 5.297], [9.724, 4.678, 4.175], [8.968, 6.504, 1.485], [1.939, 3.408, 2.013], [8.779, 1.121, 5.59], [8.68, 9.606, 9.17], [8.584, 1.896, 8.462], [1.612, 0.208, 1.365], [2.816, 10.253, 3.572], [4.636, 4.101, 5.77], [1.413, 2.669, 9.971], [0.599, 8.15, 4.093], [6.269, 5.723, 0.479], [2.503, 3.176, 7.153], [2.668, 0.379, 9.696], [6.783, 6.856, 2.874], [6.639, 8.031, 9.203], [4.054, 5.295, 9.509], [10.048, 3.348, 2.149], [2.633, 7.579, 9.663], [4.442, 9.418, 9.108], [4.795, 7.829, 0.319], [0.719, 1.401, 7.723], [5.634, 3.076, 3.728], [1.963, 8.281, 1.635], [8.515, 9.401, 3.861], [7.508, 4.28, 2.421], [9.627, 3.805, 10.239], [6.992, 3.283, 10.639], [5.588, 5.856, 7.604], [0.787, 6.117, 2.108], [3.948, 2.734, 9.304], [4.723, 8.118, 7.001], [1.946, 4.964, 4.22], [7.943, 5.66, 9.04], [6.671, 5.943, 5.31], [10.477, 4.097, 7.609], [7.233, 9.789, 6.51], [0.436, 6.477, 6.274], [3.449, 5.644, 1.548]], "Ta": [[10.346, 2.759, 8.893], [8.364, 8.085, 2.415], [4.502, 9.901, 3.073], [1.898, 1.466, 5.777], [10.029, 7.744, 5.529], [5.188, 6.548, 1.713]], "Ti": [[8.388, 7.531, 8.755], [6.044, 2.976, 5.487], [6.856, 2.057, 9.253], [0.518, 4.593, 2.919], [9.966, 9.859, 10.517], [2.535, 1.625, 8.601], [7.812, 5.394, 3.915]], "Zr": [[8.168, 4.977, 0.414], [8.771, 0.013, 7.301], [7.198, 0.127, 4.49], [3.709, 3.753, 3.354], [9.421, 2.543, 4.193], [0.945, 7.009, 0.1], [2.482, 6.984, 3.242], [5.129, 10.101, 7.015], [4.552, 6.459, 5.691], [3.019, 4.082, 0.121], [0.83, 9.985, 3.076], [7.435, 5.186, 7.12]]}}, "run_times": ["melt and quench on the learned potential PET-MAD-S 1.6 (with VASP's single points, to correct its pressure), 6 runs (99 to 102 atoms): 8,467 to 10,363 s each on 4 vCPUs (AMD EPYC).", "r²SCAN+rVV10 relaxation in VASP, 6 runs (99 to 102 atoms): 965 to 3,330 s each on 16 vCPUs (AMD EPYC).", "r²SCAN response to a field in VASP, 4 runs (99 to 102 atoms): 1,936 to 3,103 s each on 16 vCPUs (AMD EPYC).", "r²SCAN+rVV10 force constants in VASP, 4 runs (99 to 102 atoms): 523 to 847 s each on 16 vCPUs (AMD EPYC, Intel Xeon).", "r²SCAN+rVV10 elastic constants in VASP, 6 runs (99 to 102 atoms): 1,116 to 2,009 s each on 16 vCPUs (AMD EPYC, Intel Xeon).", "HSE06 levels in VASP, 4 runs (99 to 102 atoms): 217 to 370 s each on 16 vCPUs (AMD EPYC, Intel Xeon).", "r²SCAN optical spectrum in VASP, 4 runs (99 to 102 atoms): 665 to 1,601 s each on 16 vCPUs (AMD EPYC, Intel Xeon).", "r²SCAN response to a field in VASP (again, by damped steps, as the Born charges had missed their sum rule) (99 atoms): 2,798 s on 16 vCPUs (AMD EPYC)."]}